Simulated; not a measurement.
{"formula": "Ca2FeIr4Si3", "space_group": "P-4m2", "property": "magnetic ground state among collinear orders", "method": {"name": "r²SCAN", "program": "dft", "known_error": "On metals of V to Ni other than oxides and halides in our tests, it told rightly whether a magnet has a net moment or is an antiferromagnet in 82 of 96, made strong magnets' net moments 14% too large on average, and gave moments to 13 of 22 that have no magnetic order. Its competing phases and elements may have used any of our builds. Put on one zero, their energies agreed within 0.13 meV per atom in nine of ten, but about one magnetic run in fifty ended in another state."}, "notes": ["The moments are spins alone, and a site's is that within a sphere whose radius is about 0.4 of its atom's shortest bond.", "The values with spin–orbit coupling rest on a further run, with no atom moved and the spins started along c. All the others leave it out.", "Plain r²SCAN's moments in the antiferromagnetic metals that we tested were about right where the measured ones are large, but 1 to 2 μB too high where those are about 2 μB or less. Plain r²SCAN also gives moments, small or large, to many metals that have no magnetic order."], "caution": "Some of these results are doubtful; see the notes after them.", "values": {"magnetic_order": "antiferromagnetic", "kind_of_order_is_decided_in_this_method": true, "net_moment_μB_per_formula_unit": 0.0, "site_moments_μB": {"Fe": [3.02, -3.02]}, "with_spin_orbit": {"sizes_of_spin_moments_μB": {"Fe": 3.01}}, "without_it_on_the_same_k_points": {"sizes_of_spin_moments_μB": {"Fe": 3.02}}, "list_of_orders": [{"order": "the ground state's order (spins opposed in all of the Fe–Fe pairs at 4.09 Å and all at 10.02 Å)", "energy_meV_per_magnetic_atom": -185}, {"order": "spins opposed in all of the Fe–Fe pairs at 4.09 Å and half at 10.02 Å", "energy_meV_per_magnetic_atom": -159}, {"order": "spins opposed in all of the Fe–Fe pairs at 4.09 Å and none at 10.02 Å", "energy_meV_per_magnetic_atom": -126}, {"order": "spins opposed in half of the Fe–Fe pairs at 4.09 Å and none at 10.02 Å", "energy_meV_per_magnetic_atom": -98}, {"order": "parallel spins", "energy_meV_per_magnetic_atom": 0}]}, "structure": {"cell": {"a": 4.115, "c": 9.905}, "sites": [["Ca", "2g", 0, 0.5, 0.2516], ["Fe", "1a", 0, 0, 0], ["Ir", "1c", 0.5, 0.5, 0.5], ["Ir", "1d", 0, 0, 0.5], ["Ir", "2g", 0, 0.5, 0.8688], ["Si", "1b", 0.5, 0.5, 0], ["Si", "2g", 0, 0.5, 0.6265]], "relaxed_in": "r²SCAN", "starting_structure": "a calculated one from the Alexandria database"}, "ground_state": {"method": "r²SCAN", "program": "dft", "energy_above_hull_meV_per_atom": 0}, "notes_on_the_results": {"notes": ["By their coarse meshes of k-points, the list's energies can be several meV off.", "Spins are opposed in all of the Fe–Fe pairs at 4.11 Å and in none at 5.82 Å. The spins form alternating (111) layers, 2.8 Å apart.", "This is the lowest state found from eight collinear starts. The list's distances and energies, per Fe, are from rougher runs with fewer k-points, on the structure relaxed from parallel spins. With the two compared states relaxed and with the full k-points, this state lies 209 meV per Fe below parallel spins. The list leaves out further states, from −88 up."]}}